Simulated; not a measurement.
{"formula": "AcPdBr", "space_group": "P-3m1", "property": "spin–orbit splittings at the band edges", "method": {"name": "r²SCAN with spin–orbit coupling", "program": "dft", "known_error": "In our tests on 11 semiconductors with no atom heavier than tellurium, r²SCAN's split-off energies were typically 5% under the measured ones (in Carrier and Wei, arXiv:cond-mat/0403409), while its gaps are usually too narrow, and its spin splittings have had only one test against measurement (Sakano et al., arXiv:1205.3005)."}, "notes": ["The bands, and so the gap, were made self-consistent with spin–orbit coupling, with no atom moved.", "The crystal has an inversion, which with time reversal keeps every level twofold, so no band's spins are split.", "Coordinates of k are in the reciprocal axes of the conventional cell."], "caution": "The crystal's structure or ground state is in some doubt; see the notes after the results.", "values": {"r²SCAN_gap_without_the_coupling_eV": 0.71, "r²SCAN_gap_with_the_coupling_eV": 0.71, "valence_top_at": "near k = (0.17, 0.17, 0)", "conduction_bottom_at": "L", "valence_spin_splitting_meV": 0, "valence_spin_splitting_coefficient_α_eV_Å": 0, "conduction_spin_splitting_meV": 0, "conduction_spin_splitting_coefficient_α_eV_Å": 0}, "structure": {"cell": {"a": 4.497, "c": 10.797}, "sites": [["Pd", "2d", "1/3", "2/3", 0.0307], ["Ac", "2c", 0, 0, 0.1854], ["Br", "2d", "1/3", "2/3", 0.6366]], "relaxed_in": "r²SCAN+rVV10", "starting_structure": "a calculated one from the Alexandria database"}, "ground_state": {"method": "r²SCAN+rVV10", "program": "dft", "energy_above_hull_meV_per_atom": 68, "magnetic_order": "none"}, "notes_on_the_results": {"notes": ["Without the coupling, neither edge is a threefold level that lies clear of the other bands, so no split-off energy is given.", "The remaining notes are on the crystal's structure and ground state.", "The crystal's relaxation began in space group C2/m with 6 atoms in the primitive cell, and ended within 0.03 Å of the higher symmetry of space group P-3m1.", "In our tests on compounds of Rh, Ir, Pd, Pt or Au with oxygen or a halogen, so narrow a gap in r²SCAN+rVV10 was typically 45 to 65% narrower than HSE06's, which may itself be too wide."]}, "run_times": {"this_property": ["r²SCAN single point, 2 runs (6 atoms): 15 s (50 k-points) and 39 s (243 k-points) on 4 vCPUs (Intel Xeon).", "r²SCAN single point with band energies, 2 runs (6 atoms, 120 k-points): 36 s (bands at 63 k-points) and 62 s (bands at 166 k-points) on 4 vCPUs (Intel Xeon).", "r²SCAN+SOC single point with band energies (6 atoms, 72 k-points, with a search for the band edges over many further k-points): 5.8 min on 16 vCPUs (Intel Xeon).", "Together these used 1.7 vCPU-hours."]}}